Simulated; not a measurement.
{"material": "amorphous Ge₄₄Se₂₈Te₂₈", "family": "infrared chalcogenide glasses", "design": {"base": "Ge", "second": "Te", "second_percent": 28, "third": "Se", "third_percent": 28, "fourth": null, "fourth_percent": 0}, "nominal_atomic_percent": {"Ge": 44.0, "Se": 28.0, "Te": 28.0}, "method": "One cell of this glass, which learned potentials quenched from the melt and DFT then relaxed. One cell's values scatter about the glass's. The melts were cooled under a load, which was chosen to bring six trial glasses near their measured densities. So fast a quench leaves more disorder than a real glass has, and the composition may really crystallise or unmix. VASP then calculated the cells in r²SCAN+rVV10 at one k-point, without spin. A cell counts as relaxed if no force is over 0.15 eV/Å. A learned potential proposes how the ions follow a strain or a field, and directions in which it slides are pinned. That can leave one cell's modulus a fifth too high. The moduli are Voigt's averages, an upper bound. Neighbours are counted within 0.4 Å of the sum of their covalent radii but not across four-membered rings, and their means are over the atoms. The mean bond length averages each kind of bond's median. The formation energy is from the elements' crystals and molecules, whose runs had their own cutoff and k-meshes, with no correction. The electrons' responses are plain r²SCAN's. The spectrum is of independent electrons on a finer mesh, with the empty bands raised by HSE06's shift. Tauc's line is fitted where α is 100,000 to 400,000 per cm. The index is at 1550 nm, from that spectrum alone. The index leaves out the defects' absorption, below the Tauc gap or under 0.25 eV in r²SCAN. A nearly gapless cell's index can be a fifth from the others'.", "check_against_measurements": {"summary": "Against measurements on chalcogenide films and glasses, this method's mean error, and its root-mean-square error in a change, were: density 3% low and 4% (32 cases, and 1 with no value); Young's modulus 14% low and 20% (32 cases); index 7% high and 11% (18 cases); dielectric constant κ 4% high and 24% (8 cases, and 2 with no value); Tauc gap 22% low and 29% (27 cases). Over amorphous materials of all sorts, they were 1% high and 2% for 50 bond lengths, and 1% high and 13% for 53 coordination numbers. Between like materials the Tauc gap did no better than predicting no change. There were too few cases to judge dielectric constant κ. No formation energy or thermal conductivity was compared.", "properties": {"density": {"bar": "met", "least_change_taken_as_resolved": "10%"}, "Young's modulus": {"bar": "missed, with an error in a change of 20%, against a bar of 13% and 44% for predicting no change", "least_change_taken_as_resolved": "22%"}, "refractive index": {"bar": "missed, with an error in a change of 11%, against a bar of 3.5% and 22% for predicting no change", "least_change_taken_as_resolved": "13%"}, "mean bond length": {"bar": "missed, with an error in a change of 2.7% among films, against a bar of 2% and 22% for predicting no change", "least_change_taken_as_resolved": "4%"}, "mean coordination number": {"bar": "missed, with an error in a change of 13% (15% among films), against a bar of 10% and 69% for predicting no change", "least_change_taken_as_resolved": "17%"}}, "failed": {"Tauc gap, between like materials": "an error in a change of 29%, against a bar of 9% and 24% for predicting no change"}}, "atoms_in_the_cell": {"Ge": 44, "Se": 28, "Te": 28}, "density_g_per_cm3": 5.062, "youngs_modulus_gpa": 27.213, "mean_coordination": 2.84, "mean_bond_length_angstrom": 2.576, "formation_energy_ev_per_atom": -0.041, "bulk_modulus_gpa": 19.989, "shear_modulus_gpa": 10.688, "failures": [], "structure_from_the_learned_potential": {"cubic_cell_side_angstrom": 14.299, "positions_angstrom": {"Ge": [[2.554, 6.076, 13.127], [6.368, 2.262, 1.845], [12.391, 11.663, 9.72], [8.105, 8.222, 14.038], [2.902, 11.443, 1.784], [8.946, 6.912, 5.515], [3.784, 7.897, 0.222], [1.821, 6.234, 3.141], [9.279, 2.249, 10.996], [9.613, 13.638, 7.629], [2.903, 11.213, 12.395], [11.01, 2.125, 4.228], [0.291, 14.277, 3.309], [2.766, 4.594, 8.251], [3.479, 11.955, 7.352], [4.927, 8.255, 7.203], [13.987, 8.126, 9.54], [5.917, 9.306, 0.116], [6.794, 5.492, 11.828], [11.737, 12.347, 1.441], [3.412, 5.669, 10.698], [8.734, 13.747, 11.065], [11.866, 4.816, 10.831], [11.917, 5.408, 6.388], [8.266, 4.258, 4.033], [1.689, 0.784, 6.767], [1.57, 4.085, 1.807], [9.301, 11.262, 2.05], [12.812, 1.302, 9.126], [6.154, 1.107, 6.394], [6.516, 12.904, 13.942], [1.915, 1.863, 2.949], [0.01, 5.65, 13.14], [5.707, 0.966, 13.052], [6.846, 2.373, 9.699], [11.257, 8.27, 11.489], [3.668, 10.001, 4.083], [12.938, 0.994, 11.608], [2.215, 6.648, 5.569], [12.229, 5.757, 2.546], [9.405, 0.614, 0.283], [7.065, 10.616, 6.533], [1.47, 11.009, 8.592], [0.421, 12.638, 12.331]], "Se": [[12.019, 13.819, 7.73], [0.503, 2.251, 8.203], [7.635, 0.166, 1.999], [8.411, 1.406, 7.622], [9.768, 3.4, 2.444], [9.227, 4.602, 6.22], [4.241, 5.729, 6.457], [7.545, 6.479, 3.625], [5.821, 9.063, 4.934], [3.18, 4.082, 0.061], [3.948, 7.13, 2.487], [8.927, 12.656, 13.32], [5.518, 3.02, 7.803], [12.156, 13.122, 12.159], [5.337, 10.889, 8.376], [6.338, 2.89, 4.322], [13.733, 4.098, 0.727], [0.079, 4.557, 11.029], [7.951, 2.156, 13.208], [0.495, 12.206, 2.068], [2.304, 9.017, 5.893], [11.169, 7.48, 4.907], [0.485, 12.852, 9.773], [3.837, 12.265, 5.068], [3.447, 14.201, 8.15], [2.135, 9.759, 0.028], [13.061, 9.784, 11.558], [0.242, 13.59, 5.602]], "Te": [[4.125, 0.557, 2.377], [0.529, 6.04, 7.444], [9.06, 11.701, 9.28], [3.41, 13.59, 14.283], [11.419, 7.215, 9.122], [9.976, 8.817, 1.419], [12.306, 0.71, 2.212], [9.074, 13.434, 5.11], [8.687, 4.9, 10.209], [14.159, 7.731, 2.585], [6.035, 14.044, 10.652], [11.282, 3.255, 8.614], [2.462, 9.398, 10.401], [6.475, 11.271, 1.863], [0.981, 0.959, 12.641], [12.441, 11.098, 3.7], [11.389, 2.692, 12.744], [9.774, 10.787, 4.718], [7.868, 8.147, 7.603], [4.987, 3.615, 11.555], [13.145, 3.929, 4.424], [7.647, 5.68, 14.274], [5.701, 10.817, 12.301], [2.857, 2.556, 5.254], [8.766, 9.004, 11.624], [13.597, 9.978, 7.584], [11.833, 6.605, 13.425], [5.382, 7.457, 10.849]]}}, "structure_relaxed_by_dft": {"cubic_cell_side_angstrom": 14.335, "positions_angstrom": {"Ge": [[2.561, 6.1, 13.193], [6.319, 2.208, 1.778], [12.521, 11.687, 9.76], [8.144, 8.174, 14.018], [3.029, 11.569, 1.78], [8.891, 6.908, 5.524], [3.754, 7.953, 0.218], [1.839, 6.244, 3.159], [9.336, 2.239, 10.986], [9.612, 13.765, 7.593], [2.964, 11.313, 12.346], [11.019, 2.129, 4.285], [0.271, 0.027, 3.32], [2.772, 4.626, 8.309], [3.512, 11.921, 7.362], [4.941, 8.259, 7.353], [14.065, 8.136, 9.539], [5.923, 9.252, 14.327], [6.833, 5.446, 11.784], [12.042, 12.259, 1.718], [3.404, 5.76, 10.741], [8.735, 13.761, 11.12], [11.907, 4.928, 10.871], [11.991, 5.454, 6.37], [8.252, 4.221, 4.01], [1.776, 0.731, 6.791], [1.628, 4.101, 1.86], [9.205, 11.23, 2.018], [12.846, 1.304, 9.049], [6.234, 1.049, 6.43], [6.579, 12.981, 14.195], [1.942, 1.895, 3.028], [0.041, 5.708, 13.202], [5.754, 0.919, 13.176], [6.753, 2.417, 9.747], [11.352, 8.354, 11.523], [3.635, 9.966, 4.055], [12.976, 1.058, 11.54], [2.191, 6.725, 5.587], [12.339, 5.657, 2.368], [9.499, 0.545, 0.259], [7.003, 10.6, 6.472], [1.504, 11.013, 8.633], [0.234, 12.694, 12.519]], "Se": [[12.019, 13.97, 7.536], [0.542, 2.2, 8.165], [7.675, 0.118, 1.963], [8.423, 1.502, 7.661], [9.769, 3.326, 2.44], [9.208, 4.585, 6.194], [4.198, 5.758, 6.507], [7.504, 6.44, 3.625], [5.71, 8.943, 5.023], [3.238, 4.129, 0.112], [3.965, 7.172, 2.467], [8.909, 12.593, 13.459], [5.35, 2.888, 7.833], [12.086, 13.265, 12.127], [5.376, 10.915, 8.426], [6.316, 2.86, 4.266], [13.827, 4.098, 0.736], [0.121, 4.689, 11.07], [8.055, 2.089, 13.186], [0.432, 12.351, 1.978], [2.162, 9.086, 5.822], [11.051, 7.639, 4.983], [0.527, 12.859, 9.885], [3.926, 12.241, 5.082], [3.532, 14.172, 8.154], [2.238, 9.896, 0.017], [13.203, 9.852, 11.556], [0.399, 13.544, 5.574]], "Te": [[4.11, 0.524, 2.39], [0.484, 6.019, 7.416], [8.978, 11.811, 9.178], [3.334, 13.745, 14.239], [11.423, 7.389, 9.111], [9.882, 8.748, 1.503], [12.285, 0.702, 2.258], [9.104, 13.458, 5.07], [8.687, 4.853, 10.11], [14.193, 7.679, 2.495], [6.002, 14.034, 10.806], [11.506, 3.443, 8.578], [2.512, 9.371, 10.451], [6.246, 11.113, 1.909], [0.93, 0.973, 12.724], [12.487, 11.096, 4.045], [11.418, 2.774, 12.686], [9.818, 10.771, 4.852], [7.796, 8.127, 7.618], [4.895, 3.626, 11.584], [13.187, 3.936, 4.403], [7.826, 5.599, 14.199], [5.687, 10.943, 12.356], [2.89, 2.579, 5.327], [8.861, 9.09, 11.658], [13.668, 10.003, 7.601], [11.961, 6.745, 13.535], [5.439, 7.494, 10.931]]}}, "run_times": ["melt and quench on a learned NEP in LAMMPS, and an anneal on PET-MAD-S 1.6, 6 runs (100 atoms): 784 to 940 s each on 4 vCPUs (Intel Xeon).", "r²SCAN+rVV10 relaxation in VASP, 6 runs (100 atoms): 382 to 1,111 s each on 16 vCPUs (AMD EPYC, Intel Xeon).", "r²SCAN response to a field in VASP, 3 runs (100 atoms): 2,165 to 3,390 s each on 16 vCPUs (AMD EPYC).", "r²SCAN+rVV10 force constants in VASP, 3 runs (100 atoms): 439 to 622 s each on 16 vCPUs (AMD EPYC, Intel Xeon).", "r²SCAN+rVV10 elastic constants in VASP, 6 runs (100 atoms): 627 to 1,160 s each on 16 vCPUs (AMD EPYC, Intel Xeon).", "HSE06 levels in VASP, 4 runs (100 atoms): 150 to 228 s each on 16 vCPUs (AMD EPYC).", "r²SCAN optical spectrum in VASP, 4 runs (100 atoms): 465 to 1,171 s each on 16 vCPUs (AMD EPYC).", "r²SCAN response to a field in VASP, with no result: 66 s on 16 vCPUs (Intel Xeon)."]}